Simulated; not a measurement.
{"material": "amorphous Hf₅₄Sr₄₆ oxide", "family": "amorphous high-κ oxides", "design": {"base": "Hf", "second": "Sr", "second_percent": 46, "third": null, "third_percent": 0, "fourth": null, "fourth_percent": 0, "nitrogen": 0}, "nominal_atomic_percent": {"Hf": 21.26, "O": 60.63, "Sr": 18.11}, "method": "One cell of this glass, which learned potentials quenched from the melt and DFT then relaxed. One cell's values scatter about the glass's. Springs kept the hot anions from pairing. So fast a quench leaves more disorder than a real glass has, and the composition may really crystallise or unmix. VASP then calculated the cells in r²SCAN+rVV10 at one k-point, without spin. A cell counts as relaxed if no force is over 0.15 eV/Å. A learned potential proposes how the ions follow a strain or a field, and directions in which it slides are pinned. That can leave one cell's modulus a fifth too high. The moduli are Voigt's averages, an upper bound. Neighbours are counted within 1.32 times the cation's usual distance to its three nearest anions, and their means are over the cations. The mean bond length averages each kind of bond's median. The formation energy is from the elements' crystals and molecules, whose runs had their own cutoff and k-meshes, with no correction. The electrons' responses are plain r²SCAN's. The spectrum is of independent electrons on a finer mesh, with the empty bands raised by HSE06's shift. Tauc's line is fitted where α is 30,000 to 200,000 per cm, and no gap is given where it ends well below the cells' lowest transitions. The index is at 633 nm, from ε∞ in a finite field, with that spectrum's dispersion.", "check_against_measurements": {"summary": "Against measurements on dense films and bulk glasses of oxides and oxynitrides, this method's mean error, and its root-mean-square error in a change, were: density 1% low and 5% (45 cases); Young's modulus 18% low and 21% (29 cases); index 1% high and 3% (34 cases); dielectric constant κ 3% low and 37% (76 cases); Tauc gap 13% low and 23% (31 cases, and 1 with no value). Over amorphous materials of all sorts, they were 1% high and 2% for 50 bond lengths, and 1% high and 13% for 53 coordination numbers. No formation energy or thermal conductivity was compared.", "properties": {"density": {"bar": "met", "least_change_taken_as_resolved": "12%"}, "Young's modulus": {"bar": "missed, with an error in a change of 21% (23% among films), against a bar of 11% and 64% for predicting no change", "least_change_taken_as_resolved": "26%"}, "refractive index": {"bar": "missed, with an error in a change of 4.1% among films, against a bar of 3.5% and 19% for predicting no change", "least_change_taken_as_resolved": "7%"}, "dielectric constant κ": {"bar": "missed, with an error in a change of 37% (45% among films), against a bar of 15% and 90% for predicting no change", "least_change_taken_as_resolved": "57%"}, "Tauc gap": {"bar": "missed, with an error in a change of 23%, against a bar of 9% and 39% for predicting no change", "least_change_taken_as_resolved": "26%"}, "mean bond length": {"bar": "missed, with an error in a change of 2.7% among films, against a bar of 2% and 22% for predicting no change", "least_change_taken_as_resolved": "4%"}, "mean coordination number": {"bar": "missed, with an error in a change of 13% (15% among films), against a bar of 10% and 69% for predicting no change", "least_change_taken_as_resolved": "17%"}}}, "atoms_in_the_cell": {"Hf": 21, "O": 60, "Sr": 18}, "density_g_per_cm3": 6.844, "youngs_modulus_gpa": 88.894, "mean_coordination": 6.077, "mean_bond_length_angstrom": 2.306, "formation_energy_ev_per_atom": -3.532, "bulk_modulus_gpa": 80.338, "shear_modulus_gpa": 33.785, "failures": [], "structure_from_the_learned_potential": {"cubic_cell_side_angstrom": 11.545, "positions_angstrom": {"Hf": [[4.932, 2.569, 3.631], [2.234, 3.698, 5.897], [10.022, 1.131, 2.037], [7.362, 8.346, 8.347], [4.135, 9.471, 7.588], [10.956, 3.999, 7.371], [1.515, 0.771, 10.884], [11.134, 4.075, 3.16], [2.927, 3.772, 0.847], [6.024, 11.298, 9.425], [4.018, 11.169, 1.195], [5.267, 6.086, 5.974], [9.137, 10.316, 3.891], [1.133, 6.259, 0.512], [5.671, 2.968, 6.84], [8.486, 1.935, 8.313], [7.698, 5.079, 8.427], [10.751, 1.426, 5.436], [1.775, 9.254, 9.651], [6.143, 11.349, 5.928], [10.105, 7.368, 9.68]], "O": [[11.292, 0.989, 0.308], [3.112, 6.103, 1.152], [6.313, 9.925, 7.461], [5.12, 9.609, 1.453], [5.658, 4.753, 7.911], [9.608, 5.322, 3.386], [7.792, 3.422, 7.06], [0.713, 2.451, 6.561], [10.79, 6.022, 11.037], [9.798, 3.115, 1.692], [7.826, 3.553, 9.703], [7.929, 0.605, 9.73], [0.603, 0.01, 5.516], [9.174, 0.945, 4.057], [9.181, 8.944, 8.451], [2.554, 1.712, 0.836], [3.167, 2.328, 4.791], [2.119, 9.697, 7.477], [9.55, 0.767, 7.008], [3.745, 2.778, 7.285], [1.888, 2.05, 9.554], [1.237, 4.751, 7.602], [0.992, 4.625, 4.563], [11.41, 2.099, 3.529], [0.872, 4.388, 1.686], [9.752, 5.546, 8.057], [10.298, 2.763, 8.772], [5.729, 4.14, 5.201], [0.566, 10.934, 9.543], [3.375, 5.361, 5.988], [4.576, 0.933, 2.599], [6.69, 7.253, 1.146], [5.453, 0.293, 11.234], [4.195, 11.196, 8.694], [4.601, 3.866, 11.422], [4.348, 7.799, 6.553], [1.603, 8.042, 11.239], [1.339, 7.752, 5.026], [8.519, 0.323, 1.072], [2.528, 10.48, 2.439], [6.43, 9.339, 9.923], [1.751, 4.628, 10.896], [9.953, 9.33, 5.288], [6.432, 1.13, 7.69], [10.153, 3.462, 5.597], [7.968, 6.792, 9.593], [10.76, 10.866, 2.712], [5.203, 6.584, 4.074], [7.164, 10.415, 4.574], [0.265, 7.117, 2.118], [2.631, 10.601, 11.17], [7.023, 6.82, 7.031], [3.695, 3.911, 2.707], [4.294, 10.7, 5.83], [0.268, 8.08, 8.832], [6.494, 3.189, 2.533], [9.779, 8.644, 11.18], [6.042, 1.659, 5.179], [3.541, 8.336, 9.212], [8.658, 8.784, 2.732]], "Sr": [[2.609, 6.198, 3.608], [11.012, 10.056, 7.22], [1.955, 7.017, 7.144], [9.121, 6.749, 1.359], [8.069, 3.449, 4.366], [3.321, 4.105, 9.193], [1.939, 1.129, 3.195], [2.19, 9.856, 4.81], [6.88, 2.229, 0.291], [0.588, 9.436, 1.451], [7.464, 9.612, 0.617], [2.286, 0.783, 7.478], [4.507, 7.853, 11.432], [5.59, 5.322, 1.875], [6.224, 8.527, 3.321], [9.853, 10.981, 10.482], [10.692, 7.248, 4.411], [10.979, 3.547, 11.033]]}}, "structure_relaxed_by_dft": {"cubic_cell_side_angstrom": 11.51, "positions_angstrom": {"Hf": [[4.904, 2.551, 3.629], [2.234, 3.69, 5.894], [9.987, 1.14, 2.032], [7.35, 8.326, 8.33], [4.133, 9.448, 7.554], [10.932, 3.992, 7.337], [1.512, 0.761, 10.831], [11.084, 4.07, 3.164], [2.904, 3.736, 0.853], [6.011, 11.267, 9.402], [3.992, 11.133, 1.183], [5.257, 6.066, 5.952], [9.108, 10.294, 3.881], [1.134, 6.227, 0.513], [5.658, 2.967, 6.826], [8.454, 1.939, 8.287], [7.678, 5.081, 8.388], [10.717, 1.431, 5.412], [1.79, 9.222, 9.622], [6.138, 11.327, 5.914], [10.082, 7.337, 9.645]], "O": [[11.26, 0.997, 0.31], [3.113, 6.067, 1.146], [6.306, 9.917, 7.454], [5.094, 9.566, 1.448], [5.634, 4.759, 7.887], [9.552, 5.319, 3.388], [7.778, 3.437, 7.025], [0.702, 2.446, 6.534], [10.759, 5.998, 11.008], [9.748, 3.127, 1.684], [7.811, 3.544, 9.662], [7.906, 0.607, 9.705], [0.608, 0.013, 5.478], [9.128, 0.955, 4.043], [9.167, 8.934, 8.441], [2.555, 1.675, 0.835], [3.146, 2.3, 4.794], [2.117, 9.676, 7.452], [9.509, 0.768, 6.972], [3.731, 2.782, 7.262], [1.899, 2.052, 9.511], [1.242, 4.735, 7.591], [0.987, 4.616, 4.561], [11.369, 2.095, 3.503], [0.877, 4.365, 1.694], [9.741, 5.549, 8.038], [10.276, 2.751, 8.736], [5.696, 4.127, 5.172], [0.561, 10.894, 9.516], [3.367, 5.359, 5.974], [4.542, 0.907, 2.614], [6.676, 7.229, 1.144], [5.431, 0.29, 11.211], [4.174, 11.163, 8.681], [4.59, 3.824, 11.39], [4.351, 7.799, 6.486], [1.616, 8.007, 11.204], [1.323, 7.731, 5.03], [8.494, 0.306, 1.069], [2.493, 10.427, 2.406], [6.419, 9.311, 9.906], [1.735, 4.601, 10.869], [9.9, 9.302, 5.293], [6.404, 1.151, 7.684], [10.132, 3.467, 5.549], [7.945, 6.777, 9.574], [10.741, 10.85, 2.719], [5.177, 6.549, 4.043], [7.14, 10.386, 4.552], [0.278, 7.073, 2.134], [2.637, 10.563, 11.115], [7.021, 6.794, 7.004], [3.658, 3.88, 2.711], [4.287, 10.701, 5.817], [0.277, 8.045, 8.8], [6.458, 3.177, 2.521], [9.783, 8.616, 11.162], [6.03, 1.665, 5.167], [3.549, 8.286, 9.16], [8.648, 8.76, 2.721]], "Sr": [[2.592, 6.186, 3.601], [11.002, 10.024, 7.2], [1.957, 7.001, 7.137], [9.089, 6.723, 1.359], [8.032, 3.45, 4.343], [3.323, 4.109, 9.178], [1.919, 1.106, 3.19], [2.206, 9.816, 4.776], [6.863, 2.223, 0.293], [0.531, 9.387, 1.432], [7.435, 9.579, 0.624], [2.3, 0.783, 7.431], [4.505, 7.81, 11.393], [5.553, 5.296, 1.86], [6.199, 8.492, 3.313], [9.82, 10.944, 10.455], [10.642, 7.219, 4.433], [10.933, 3.534, 10.991]]}}, "run_times": ["melt and quench on the learned potential PET-MAD-S 1.6 (with VASP's single points, to correct its pressure), 6 runs (99 atoms): 5,828 to 7,286 s each on 4 vCPUs (Intel Xeon).", "r²SCAN+rVV10 relaxation in VASP, 6 runs (99 atoms): 505 to 1,913 s each on 16 vCPUs (AMD EPYC, Intel Xeon).", "r²SCAN response to a field in VASP, 4 runs (99 atoms): 1,070 to 2,407 s each on 16 vCPUs (AMD EPYC, Intel Xeon).", "r²SCAN+rVV10 force constants in VASP, 4 runs (99 atoms): 557 to 856 s each on 16 vCPUs (AMD EPYC, Intel Xeon).", "r²SCAN+rVV10 elastic constants in VASP, 6 runs (99 atoms): 838 to 1,699 s each on 16 vCPUs (AMD EPYC, Intel Xeon).", "HSE06 levels in VASP, 4 runs (99 atoms): 261 to 386 s each on 16 vCPUs (AMD EPYC).", "r²SCAN optical spectrum in VASP, 4 runs (99 atoms): 525 to 1,465 s each on 16 vCPUs (AMD EPYC, Intel Xeon)."]}